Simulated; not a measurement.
{"formula": "PbAl2O4", "space_group": "Ama2", "property": "second-order optical susceptibility", "method": {"name": "r²SCAN perturbation theory to third order, for the electrons at low frequency with the ions held", "program": "The DFT code, with our own scripts for the figures over directions", "known_error": "In our tests on 17 crystals with gaps over 1.5 eV in r²SCAN, a main entry was typically 15% from the one measured with infrared light and at worst 3 times it, in NaNO₂, and small entries were far rougher."}, "notes": ["The response has local fields but no excitons, and keeps r²SCAN's own gap, which is about 4.8 eV on its k-mesh, though a mesh can miss the band edges.", "d is half of χ⁽²⁾, in Voigt's notation with x, y and z along a, b and c. Symmetry, and Kleinman's at low frequency, gives the entries that aren't listed, and all change sign in the inverted crystal.", "A powder's d is Kurtz and Perry's root mean square over orientations, which ignores phase matching. The largest d is a size, without its sign.", "Where a cation has a lone pair, as Pb, Bi and Sn can, r²SCAN can greatly overstate the polar distortion, as it did in PbTiO₃ and Sn₂P₂S₆.", "The tests that give the known error had no compound of Pb.", "The values leave out spin–orbit coupling.", "The remaining notes are on the crystal's structure and ground state.", "The gap in r²SCAN is typically 20 to 30% too narrow, by our tests.", "With spin–orbit coupling a gap in r²SCAN is usually too narrow, so it needn't be nearer the real one than the gap without."], "values": {"powder_d_pm_per_V": 1.46, "largest_d_with_pump_and_harmonic_polarised_alike_pm_per_V": 3.35, "light_polarised_for_that_d": "along c", "d_pm_per_V": {"d33": 3.35, "d32": -0.9, "d31": 0.29}, "refractive_indices_for_light_polarised": {"along a": 1.872, "along b": 1.837, "along c": 1.872}, "miller_ratio_pm_per_V": 0.098}, "measured": ["Measured on PbAl2O4 (phase not stated): refractive index 1.91 (at 589 nm, in the basal plane).", "Measured on PbAl2O4 (phase not stated): refractive index 1.85 (at 589 nm, along c)."], "structure": {"cell": {"a": 8.467, "b": 9.252, "c": 5.084}, "sites": [["Pb", "4b", 0.25, 0.0299, 0], ["Al", "8c", 0.0542, 0.1718, 0.4687], ["O", "4a", 0, 0, 0.3588], ["O", "4b", 0.25, 0.1856, 0.3501], ["O", "8c", 0.0555, 0.1911, 0.8126]], "relaxed_in": "r²SCAN", "starting_structure": "a measured one from the Crystallography Open Database"}, "ground_state": {"method": "r²SCAN", "program": "dft", "energy_above_hull_meV_per_atom": 6, "magnetic_order": "none"}, "notes_on_the_results": {"notes": ["Miller's ratio is the powder's d over the cube of the mean linear susceptibility. The run bounds its own numerical error at 0.02 pm/V in an entry of d."]}, "run_times": {"this_property": ["r²SCAN DFPT Raman tensors and χ⁽²⁾ with their ground state (14 atoms, 18 k-points, 75-point k-mesh for the density and further k-points of its own for the field's response): 35 s on 16 vCPUs (AMD EPYC)."]}}